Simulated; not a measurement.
{"formula": "ScSbSe3", "space_group": "R3m", "property": "point defect", "of": {"defect": "Sb vacancy"}, "method": {"name": "HSE06 supercell at one k-point, with the atoms held where r²SCAN+rVV10 left them after a search in PBEsol, and corrected for its size", "program": "VASP 6.6.1, with our DFT code for the band gap and the permittivities, and pydefect 0.10.1 for the correction"}, "notes": ["Charges from +1 to −3 were calculated, in a supercell of 50 atoms whose images lie 10.4 Å apart. There, at one mean-value k-point, away from Γ, VASP relaxed 23 defect structures with PBEsol, and then, with r²SCAN+rVV10, the best at each charge that the defect held. A relaxation stops, often at its first step in the second functional, once it is predicted to gain under 4 meV more in the first or 8 meV in the second, and that gain is counted. One that runs out of steps may have up to 50 meV left. The size correction (after Kumagai and Oba) uses a static permittivity of 12 to 53 by axis.", "At a charge of −1 or above, the vacancy's holes can bond the anions around it in many ways. So further starting structures brought those anions together, or moved one towards the empty site. The most promising new structures, if any, were also relaxed in r²SCAN+rVV10, and count where it finds them clearly lower. A still lower one isn't ruled out.", "A shallow level's depth isn't the hybrid's own, since the model takes its mass and permittivity from the study in r²SCAN.", "The remaining notes are on the crystal's structure and ground state.", "Without spin–orbit coupling, a narrow gap in r²SCAN+rVV10 of a compound of Sb, Te, Hg or Tl can be too wide as well as too narrow.", "With spin–orbit coupling a gap in r²SCAN+rVV10 is usually too narrow, so it needn't be nearer the real one than the gap without."], "caution": "Some of these results are doubtful; see the notes after them.", "structure": {"cell": {"a": 3.935, "c": 28.501}, "sites": [["Sc", "3a", 0, 0, 0], ["Sb", "3a", 0, 0, 0.2031], ["Se", "3a", 0, 0, 0.38], ["Se", "3a", 0, 0, 0.6077], ["Se", "3a", 0, 0, 0.8157]], "relaxed_in": "r²SCAN+rVV10", "starting_structure": "a calculated one, made by putting other elements into a structure from the Materials Project or the Crystallography Open Database and relaxing it with the learned potential PET-OMat"}, "values": {"host_band_gap_eV": 1.24, "stable_charges": [0, -1, -2, -3], "further_charges_may_be_stable": true, "transition_levels": [{"charges": "0/-1", "above_valence_band_eV": 0.01, "below_conduction_band_eV": 1.23, "kind": "shallow acceptor"}, {"charges": "-1/-2", "above_valence_band_eV": 0.04, "below_conduction_band_eV": 1.2, "kind": "shallow acceptor"}, {"charges": "-2/-3", "above_valence_band_eV": 0.09, "below_conduction_band_eV": 1.15, "kind": "shallow acceptor"}]}, "ground_state": {"method": "r²SCAN+rVV10", "program": "our DFT code", "energy_above_hull_meV_per_atom": 41, "magnetic_order": "none"}, "notes_on_the_results": {"notes": ["VASP then ran HSE06 on two of the defect's structures and on the perfect cell, with the atoms held. Those are the states that were stable in r²SCAN or might become so, and the hybrid hasn't tested any other charge. The valence-band top is the perfect cell's highest level, moved by r²SCAN's step from its k-point to the true top, and the gap of 1.2 eV is HSE06's by our DFT code. These values leave out spin–orbit coupling, which narrows the ground state's gap by 0.26 eV.", "As the Fermi level rises through the gap, the defect's charge goes from 0 to −1, then −2, then −3. (0/−1) is shallow: no deeper state of its hole was found, and a hydrogen-like model with a calculated band mass of 0.77 free-electron masses binds it by roughly 0.01 eV. (−1/−2) is shallow: no deeper state of its hole was found, and a hydrogen-like model with a calculated band mass of 0.77 free-electron masses binds it by roughly 0.04 eV. (−2/−3) is shallow: no deeper state of its hole was found, and a hydrogen-like model with a calculated band mass of 0.77 free-electron masses binds it by roughly 0.09 eV. No positive state was found to be stable in the gap.", "Counting from the valence-band top, the study from r²SCAN+rVV10's energies, in the same gap, has (0/−1) shallow, about 0.01 eV from the valence-band top by a hydrogen-like model; (−1/−2) shallow, about 0.04 eV from the valence-band top by a hydrogen-like model; (−2/−3) shallow, about 0.09 eV from the valence-band top by a hydrogen-like model.", "At a charge of −3, its 6 nearest Se (at first 2.75 to 3.05 Å away) move by under 0.05 Å on average.", "In HSE06 some of the charge is in a band at a charge of −2, so that state is left out.", "These further numbers aren't settled. A state at a charge of −2 isn't counted, since some of the charge is in a band. If it is counted, then by HSE06's own states, at −2 and −3, (−2/−3) lies 0.01 eV above the valence-band top. The energy of so spread a hole depends on the cell. At its one k-point, the perfect crystal's highest filled level lies 0.26 eV below the valence-band top, and the hole gains up to 0.10 eV by exchange with itself.", "The study in r²SCAN has these doubts, which the hybrid hasn't tested. With the Fermi level at the conduction-band bottom, Se on Sb's site and a distant vacancy of Se together cost 1.1 eV less, so there this vacancy may turn into such a pair.", "The remaining notes are on the crystal's structure and ground state.", "Another structure of this formula, one from Alexandria in space group P2_1/m, lies 14 meV per atom below the crystal."], "on_the_method": {"known_error": "This sort of defect wasn't checked systematically, but donors' levels deeper than 0.1 eV were 0.3 eV from measured ones on average, and anion vacancies' 0.5 eV."}}, "run_times": {"this_property": ["Our DFT code, r²SCAN single point, 2 runs (5 atoms): 6 s (100 k-points) and 7 s (392 k-points) on 4 vCPUs (AMD EPYC).", "Our DFT code, r²SCAN single point with band energies, 4 runs (5 atoms, 100 k-points): from 7 s (bands at 60 k-points) to 9 s (bands at 19 k-points) on 4 vCPUs (AMD EPYC), summing to 31 s.", "Our DFT code, HSE06 single point with band energies (5 atoms, 121 k-points, bands at 3 k-points): 56 s on 16 vCPUs (AMD EPYC).", "Our DFT code, r²SCAN single point with band energies (5 atoms, 169 k-points, bands at 4 k-points): 7 s on 4 vCPUs (AMD EPYC).", "Our DFT code, r²SCAN DFPT Γ-point phonons, permittivity and Born charges with their ground state (5 atoms, 242 k-points, further k-points of its own for the field's response): 38 s on 16 vCPUs (AMD EPYC).", "pydefect, finite-size charge corrections, 27 runs: 2 to 3 s each on 4 vCPUs (Intel Xeon), summing to 56 s.", "Its runs, timed or not, include those on the perfect crystal, and the semilocal search for the defect's structures."]}}